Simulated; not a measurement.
{"material": "amorphous Ta₉₀Nb₁₀ oxide", "family": "optical oxide films and glasses", "design": {"base": "Ta", "second": "Nb", "second_percent": 10, "third": null, "third_percent": 0, "fourth": null, "fourth_percent": 0}, "nominal_atomic_percent": {"Nb": 2.86, "O": 71.43, "Ta": 25.71}, "method": "One cell of this glass, which learned potentials quenched from the melt and DFT then relaxed. One cell's values scatter about the glass's. Springs kept the hot anions from pairing. So fast a quench leaves more disorder than a real glass has, and the composition may really crystallise or unmix. VASP then calculated the cells in r²SCAN+rVV10 at one k-point, without spin. A cell counts as relaxed if no force is over 0.15 eV/Å. A learned potential proposes how the ions follow a strain or a field, and directions in which it slides are pinned. That can leave one cell's modulus a fifth too high. The moduli are Voigt's averages, an upper bound. Neighbours are counted within 1.32 times the cation's usual distance to its three nearest anions, and their means are over the cations. The mean bond length averages each kind of bond's median. The formation energy is from the elements' crystals and molecules, whose runs had their own cutoff and k-meshes, with no correction. The electrons' responses are plain r²SCAN's. The spectrum is of independent electrons on a finer mesh, with the empty bands raised by HSE06's shift. Tauc's line is fitted where α is 30,000 to 200,000 per cm, and no gap is given where it ends well below the cells' lowest transitions. The index is at 633 nm, from ε∞ in a finite field, with that spectrum's dispersion.", "check_against_measurements": {"summary": "Against measurements on dense films and bulk glasses of oxides and oxynitrides, this method's mean error, and its root-mean-square error in a change, were: density 1% low and 5% (45 cases); Young's modulus 18% low and 21% (29 cases); index 1% high and 3% (34 cases); dielectric constant κ 3% low and 37% (76 cases); Tauc gap 13% low and 23% (31 cases, and 1 with no value). Over amorphous materials of all sorts, they were 1% high and 2% for 50 bond lengths, and 1% high and 13% for 53 coordination numbers. No formation energy or thermal conductivity was compared.", "properties": {"density": {"bar": "met", "least_change_taken_as_resolved": "12%"}, "Young's modulus": {"bar": "missed, with an error in a change of 21% (23% among films), against a bar of 11% and 64% for predicting no change", "least_change_taken_as_resolved": "26%"}, "refractive index": {"bar": "missed, with an error in a change of 4.1% among films, against a bar of 3.5% and 19% for predicting no change", "least_change_taken_as_resolved": "7%"}, "dielectric constant κ": {"bar": "missed, with an error in a change of 37% (45% among films), against a bar of 15% and 90% for predicting no change", "least_change_taken_as_resolved": "57%"}, "Tauc gap": {"bar": "missed, with an error in a change of 23%, against a bar of 9% and 39% for predicting no change", "least_change_taken_as_resolved": "26%"}, "mean bond length": {"bar": "missed, with an error in a change of 2.7% among films, against a bar of 2% and 22% for predicting no change", "least_change_taken_as_resolved": "4%"}, "mean coordination number": {"bar": "missed, with an error in a change of 13% (15% among films), against a bar of 10% and 69% for predicting no change", "least_change_taken_as_resolved": "17%"}}}, "atoms_in_the_cell": {"Nb": 3, "O": 70, "Ta": 25}, "density_g_per_cm3": 6.924, "youngs_modulus_gpa": 90.845, "mean_coordination": 5.643, "mean_bond_length_angstrom": 1.959, "formation_energy_ev_per_atom": -2.989, "static_dielectric_constant": 17.899, "refractive_index": 2.083, "tauc_gap_ev": 4.493, "bulk_modulus_gpa": 70.895, "shear_modulus_gpa": 35.309, "electronic_dielectric_constant": 4.152, "hse06_gap_between_levels_at_gamma_ev": 4.369, "failures": [], "structure_from_the_learned_potential": {"cubic_cell_side_angstrom": 11.318, "positions_angstrom": {"Nb": [[6.883, 4.831, 1.025], [11.288, 10.656, 8.044], [10.786, 7.732, 5.43]], "O": [[8.904, 7.763, 8.453], [10.8, 9.435, 6.895], [9.919, 6.601, 6.585], [6.885, 10.727, 8.199], [6.273, 4.031, 5.825], [7.492, 5.506, 7.985], [1.162, 7.825, 10.611], [8.785, 10.408, 2.977], [5.298, 3.788, 1.309], [1.324, 7.714, 5.799], [11.002, 9.401, 4.233], [2.025, 3.399, 6.392], [5.462, 2.482, 3.799], [6.598, 9.816, 1.331], [1.383, 10.39, 2.396], [3.982, 7.683, 10.885], [9.764, 2.473, 10.317], [3.41, 9.343, 4.543], [2.576, 5.811, 9.216], [7.369, 8.147, 3.463], [10.831, 5.302, 10.662], [4.059, 9.452, 1.566], [2.372, 10.396, 11.053], [7.801, 1.602, 3.08], [3.178, 1.415, 0.76], [3.645, 3.622, 10.57], [7.798, 3.28, 0.75], [4.049, 8.278, 6.891], [0.987, 0.723, 7.277], [6.749, 8.161, 10.688], [4.337, 9.551, 9.173], [6.664, 8.733, 6.03], [7.893, 2.067, 5.827], [10.377, 6.638, 3.935], [3.079, 5.784, 6.344], [1.58, 9.585, 8.538], [7.042, 2.427, 8.223], [8.434, 0.447, 0.262], [3.734, 0.554, 3.041], [6.778, 4.779, 3.092], [10.702, 8.564, 1.452], [0.608, 4.413, 3.634], [8.878, 5.507, 1.626], [5.011, 10.765, 6.456], [10.714, 0.355, 1.485], [9.596, 0.591, 8.014], [8.937, 8.533, 5.509], [3.198, 0.987, 8.904], [8.153, 11.005, 5.846], [2.572, 6.556, 3.654], [5.762, 5.628, 10.884], [5.898, 6.871, 1.825], [3.171, 0.938, 5.536], [6.09, 10.688, 3.942], [2.885, 5.616, 0.885], [10.512, 3.561, 1.562], [10.675, 10.598, 9.959], [9.314, 7.476, 10.84], [3.003, 3.592, 2.692], [1.876, 3.199, 8.791], [4.263, 3.017, 7.462], [4.824, 5.117, 8.488], [5.761, 1.126, 1.347], [9.027, 3.937, 4.085], [7.563, 6.165, 5.324], [0.809, 1.5, 10.723], [8.12, 5.202, 10.572], [4.884, 6.883, 4.589], [0.371, 6.052, 1.71], [6.493, 7.723, 8.205]], "Ta": [[6.237, 4.046, 7.635], [5.522, 8.355, 0.765], [7.346, 2.967, 4.325], [4.443, 2.417, 2.245], [10.189, 4.934, 3.023], [5.519, 9.35, 7.703], [3.179, 7.472, 5.442], [7.803, 6.924, 9.704], [3.034, 4.581, 7.754], [7.696, 9.761, 4.539], [1.982, 5.229, 2.586], [6.494, 6.552, 3.836], [2.634, 8.98, 9.935], [11.022, 7.046, 0.155], [4.304, 10.914, 4.732], [2.595, 1.8, 7.084], [9.573, 4.027, 0.021], [2.912, 10.907, 1.557], [7.985, 7.33, 6.779], [10.74, 10.009, 2.539], [7.328, 0.248, 1.731], [2.525, 2.081, 10.216], [10.339, 0.764, 11.025], [3.859, 5.521, 10.613], [7.895, 0.804, 7.392]]}}, "structure_relaxed_by_dft": {"cubic_cell_side_angstrom": 11.241, "positions_angstrom": {"Nb": [[6.892, 4.769, 1.011], [0.073, 10.483, 8.018], [10.684, 7.66, 5.422]], "O": [[8.814, 7.658, 8.458], [10.717, 9.29, 6.896], [9.863, 6.522, 6.588], [6.863, 10.683, 8.156], [6.217, 4.015, 5.768], [7.386, 5.438, 7.956], [1.13, 7.777, 10.516], [8.675, 10.437, 2.886], [5.246, 3.828, 1.23], [1.324, 7.693, 5.706], [10.759, 9.361, 4.204], [1.939, 3.461, 6.337], [5.4, 2.467, 3.734], [6.464, 9.811, 1.419], [1.313, 10.456, 2.481], [3.957, 7.587, 10.803], [9.722, 2.463, 10.213], [3.411, 9.346, 4.535], [2.557, 5.802, 9.173], [7.398, 8.137, 3.478], [10.799, 5.258, 10.59], [3.94, 9.321, 1.559], [2.301, 10.299, 10.973], [7.738, 1.622, 2.986], [3.083, 1.394, 0.729], [3.595, 3.551, 10.477], [7.77, 3.197, 0.765], [3.997, 8.276, 6.899], [0.935, 0.708, 7.145], [6.708, 8.231, 10.627], [4.377, 9.546, 9.248], [6.643, 8.767, 6.073], [7.728, 1.957, 5.786], [10.251, 6.584, 3.917], [3.128, 5.8, 6.313], [1.702, 9.482, 8.381], [7.015, 2.396, 8.196], [8.254, 0.369, 0.01], [3.796, 0.524, 2.951], [6.756, 4.727, 3.079], [10.645, 8.521, 1.461], [0.655, 4.412, 3.678], [8.84, 5.432, 1.639], [4.852, 10.763, 6.522], [10.536, 0.295, 1.226], [9.571, 0.602, 8.3], [8.851, 8.428, 5.536], [3.182, 0.962, 8.738], [8.384, 10.908, 5.909], [2.633, 6.571, 3.606], [5.829, 5.71, 10.765], [5.899, 6.842, 1.829], [3.122, 1.062, 5.386], [6.132, 10.689, 4.104], [2.893, 5.558, 0.864], [10.509, 3.506, 1.594], [10.663, 10.221, 9.847], [9.18, 7.388, 10.862], [2.97, 3.552, 2.647], [1.822, 3.166, 8.707], [4.211, 3.026, 7.367], [4.775, 5.049, 8.511], [5.721, 1.192, 1.224], [8.988, 3.861, 4.127], [7.534, 6.11, 5.311], [0.748, 1.29, 10.379], [8.101, 5.104, 10.503], [4.921, 6.932, 4.594], [0.372, 6.017, 1.721], [6.386, 7.643, 8.195]], "Ta": [[6.157, 3.968, 7.584], [5.466, 8.317, 0.771], [7.278, 2.939, 4.295], [4.401, 2.403, 2.162], [10.151, 4.863, 3.056], [5.455, 9.314, 7.69], [3.18, 7.486, 5.378], [7.675, 6.851, 9.709], [2.976, 4.578, 7.693], [7.76, 9.752, 4.55], [1.998, 5.226, 2.566], [6.505, 6.534, 3.806], [2.652, 8.874, 9.873], [10.929, 7.001, 0.168], [4.305, 10.926, 4.74], [2.502, 1.815, 6.981], [9.572, 3.963, 0.04], [2.839, 10.822, 1.548], [7.883, 7.26, 6.795], [10.63, 10.001, 2.494], [7.293, 0.302, 1.606], [2.464, 1.992, 10.086], [10.144, 0.613, 10.67], [3.896, 5.438, 10.514], [7.933, 0.785, 7.42]]}}, "run_times": ["melt and quench on the learned potential PET-MAD-S 1.6 (with VASP's single points, to correct its pressure), 6 runs (98 atoms): 4,353 to 10,570 s each on 4 vCPUs (AMD EPYC, Intel Xeon).", "r²SCAN+rVV10 relaxation in VASP, 6 runs (98 atoms): 650 to 1,570 s each on 16 vCPUs (AMD EPYC, Intel Xeon).", "r²SCAN response to a field in VASP, 4 runs (98 atoms): 1,392 to 4,024 s each on 16 vCPUs (AMD EPYC, Intel Xeon).", "r²SCAN+rVV10 force constants in VASP, 4 runs (98 atoms): 490 to 1,054 s each on 16 vCPUs (AMD EPYC, Intel Xeon).", "r²SCAN+rVV10 elastic constants in VASP, 6 runs (98 atoms): 832 to 1,708 s each on 16 vCPUs (AMD EPYC, Intel Xeon).", "HSE06 levels in VASP, 4 runs (98 atoms): 247 to 406 s each on 16 vCPUs (AMD EPYC, Intel Xeon).", "r²SCAN optical spectrum in VASP, 4 runs (98 atoms): 523 to 1,354 s each on 16 vCPUs (AMD EPYC, Intel Xeon)."]}